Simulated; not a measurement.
{"formula": "CsEuFeO3", "space_group": "Cmcm", "property": "Bader charges", "method": {"name": "r²SCAN+U (U = 2.5 eV on Fe), with Bader's analysis of the density", "program": "our DFT code", "known_error": "In our tests on over 100 crystals, our DFT code's and VASP's mean charges of an element differed by 0.01 e in the median, and by about 0.3 e at most, in perchlorates, where our DFT code's match a calculation with all the electrons."}, "notes": ["A Bader charge is not an oxidation state: in a salt it's usually smaller, and in an alloy it also counts how the atoms share the space.", "Our own script averages the atoms' charges, and gives any maximum of the density on a bond between two like atoms of a non-metal or metalloid to those atoms.", "Electrons between the atoms, as in an electride, count as an atom's unless the density has a maximum there.", "The remaining notes are on the crystal's structure and ground state.", "r²SCAN can make the volume of a compound of divalent Eu 5% too small.", "r²SCAN+U can choose the wrong magnetic order, or give one to a crystal that really has none."], "caution": "The crystal's structure or ground state is in some doubt; see the notes after the results.", "structure": {"cell": {"a": 3.611, "b": 13.339, "c": 9.825}, "sites": [["Cs", "4c", 0, 0.2591, 0.25], ["Eu", "4a", 0, 0, 0], ["Fe", "4c", 0, 0.5299, 0.25], ["O", "4c", 0, 0.9614, 0.25], ["O", "8f", 0, 0.3987, 0.5854]], "relaxed_in": "r²SCAN+U (U = 2.5 eV on Fe)", "starting_structure": "a calculated one from the Open Quantum Materials Database"}, "values": {"mean_charges_e": {"Cs": 0.83, "Eu": 1.73, "Fe": 1.5, "O": -1.36}, "mean_basin_volumes_Å3": {"Cs": 36.0, "Eu": 17.6, "Fe": 10.6, "O": 17.6}}, "ground_state": {"method": "r²SCAN+U", "program": "our DFT code", "energy_above_hull_meV_per_atom": 116, "magnetic_order": "ferrimagnetic", "kind_of_order_is_decided_in_this_method": false}, "notes_on_the_results": {"notes": ["The remaining notes are on the crystal's structure and ground state.", "Started from a learned potential's guess instead, DFT relaxes the crystal into another form, with space group Cmcm and 19.27 Å³ per atom, which is 16 meV per atom lower.", "Another structure of this formula, one from OQMD in space group Cmcm too, with much the same sites but 2% smaller in volume, lies 16 meV per atom below the crystal.", "The magnetic order is undecided, since the lowest states are too close to rank with confidence.", "r²SCAN puts europium's filled 4f states too high, which often closes a gap, and then makes its magnetic order unreliable. In that functional the crystal's electrons nearly fill whole bands, so the real one may well be a semiconductor."]}, "run_times": {"this_property": ["Our DFT code, r²SCAN+U single point with Bader charges (12 atoms, 432 k-points, spin-polarised): 75 s on 16 vCPUs (Intel Xeon)."]}}